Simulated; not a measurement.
{"formula": "BaAg2Al3", "space_group": "C2/m", "property": "optical response and colour of a metal", "method": {"name": "r²SCAN", "program": "dft", "known_error": "In our tests on 21 metals, its reflectance near 633 nm missed the measured one by 4 percentage points in the median, but by 19 to 28 in copper, TiN and AuAl₂, and in an earlier test by 38 in VN."}, "notes": ["The spectrum is that of independent particles, without local fields or spin–orbit coupling. The free electrons' damping isn't calculated, but taken as 0.1 eV. The transitions between bands are smeared by 0.1 eV, and their lifetimes, which would smooth peaks and dips, are left out.", "A reflectance is a flat surface's at normal incidence, and the colour is that of its mirror reflection in daylight. They and ε are means over polarisations. The film is free-standing and has that mean ε, and the sunlight is AM1.5G. The sphere is far smaller than the wavelength, and a value for a range is a mean over photon energy. The dip is the lowest clear local minimum from 390 to 750 nm, and its place is only rough.", "r²SCAN puts the filled d bands of Ag too high, so any transitions from them begin too low, in a true metal by some tenths of an eV.", "The lowest plasmon is taken as the first energy at which ε₁ rises through zero with an ε₂ under 2, or under 5 if that zero is sharp. The strongest peak of energy loss can lie far higher. Over 8 eV ε₁ often grazes zero, so the plasmon can be many eV wide, and another zero could have counted. Its energy hasn't been tested against measurement."], "caution": "The crystal's structure or ground state is in some doubt; see the notes after the results.", "values": {"unscreened_plasma_energy_of_free_electrons_eV": 3.99, "least_unscreened_plasma_energy_over_polarisations_eV": 2.31, "polarisation_of_plasmon_and_onset": "in the direction in which the crystal conducts best", "lowest_plasmon_eV": 10.63, "interband_onset_eV": null, "reflectance_percent": {"450 nm": 63, "550 nm": 61, "633 nm": 64, "650 nm": 66}, "permittivity_at_633_nm": {"ε1": -9.8, "ε2": 18}, "dip_in_reflectance": {"wavelength_nm": 570, "reflectance_percent": 61}, "interband_ε2": {"0.5 eV": 62, "0.75 eV": 51, "1 eV": 47, "1.25 eV": 35, "1.5 eV": 31, "2 eV": 17, "3 eV": 12, "5 eV": 3.1}, "plasmonic_quality_−ε1/ε2_at_633_nm": 0.56, "colour_CIELAB": {"L*": 83, "a*": 2, "b*": -1, "C*": 2}, "sunlight_absorbed_by_an_opaque_piece_percent": 34, "daylight_through_a_10_nm_film_percent": 25, "width_of_hyperbolic_range_eV": 0.0, "absorption_of_a_small_sphere_in_water_um2_per_um3": {"400 to 700 nm": 15, "700 to 1350 nm": 3.9}, "mean_interband_ε2_from_800_to_2500_nm": 44}, "structure": {"cell": {"a": 16.687, "b": 4.34, "c": 8.281, "beta": 113.93}, "sites": [["Ba", "4i", 0.1523, 0, 0.0695], ["Ag", "4i", 0.1813, 0, 0.637], ["Ag", "4i", 0.4799, 0, 0.8154], ["Al", "4i", 0.0287, 0, 0.3644], ["Al", "4i", 0.3174, 0, 0.5601], ["Al", "4i", 0.4113, 0, 0.348]], "relaxed_in": "r²SCAN", "starting_structure": "a calculated one from the Alexandria database"}, "ground_state": {"method": "r²SCAN", "program": "dft", "energy_above_hull_meV_per_atom": 102, "magnetic_order": "none"}, "notes_on_the_results": {"notes": ["The free electrons' plasma energy is 3.99 eV (5.4 along b, 3.6 at 5° from a and 2.3 nearly perpendicular to the ab plane). The plasmon is given for light polarised in the direction in which the crystal conducts best. With the transitions between bands, the lowest plasmon lies at 10.63 eV, where that polarisation's ε₁ rises through zero and ε₂, with the free electrons' part, is 0.96.", "For light polarised in the direction in which the crystal conducts best, the ε₂ of the transitions between bands is already over 1 at 0.3 eV, the lowest energy that is looked at, so no onset is given. A clear window, in which it stays under 1 just above the plasmon, is looked for only where the plasmon lies under 5 eV.", "At 633 nm, by axis, ε is −19 + 19i along b, −11 + 16i at 3° from a and 0.70 + 18i nearly perpendicular to the ab plane. Depending on the polarisation, the reflectance runs from 52 to 75%, a contrast of 24 points by the unrounded values.", "The absorption of a small sphere of it in water has no strong, clear peak between 0.5 and 5 eV, but rises to 175 μm² per μm³ by 5 eV. The sphere's plasmon needs ε₁ near −3.5 and a small ε₂.", "From 0.39 eV to 1.62 eV, ε₁ is negative for one polarisation and positive for another, and that is the widest of several such stretches. But to count as hyperbolic it has to be larger in size than ε₂ in both, and no such range is 0.05 eV wide. Within that stretch it comes nearest at 0.72 eV, where ε is −52 + 57i along b and 24 + 34i nearly perpendicular to the ab plane.", "The remaining notes are on the crystal's structure and ground state.", "Another structure of this formula, one from Alexandria in space group P6/mmm, lies 71 meV per atom below the crystal."]}, "run_times": {"this_property": ["r²SCAN single point with independent-particle optics (12 atoms, 240 k-points, 146 bands, k·p interpolation between the k-points): 88 s on 16 vCPUs (Intel Xeon)."]}}